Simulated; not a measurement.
{"formula": "La4Y3", "space_group": "I4/mmm", "property": "optical response and colour of a metal", "method": {"name": "r²SCAN", "program": "dft", "known_error": "In our tests on 21 metals, its reflectance near 633 nm missed the measured one by 4 percentage points in the median, but by 19 to 28 in copper, TiN and AuAl₂, and in an earlier test by 38 in VN."}, "notes": ["The spectrum is that of independent particles, without local fields or spin–orbit coupling. The free electrons' damping isn't calculated, but taken as 0.1 eV. The transitions between bands are smeared by 0.1 eV, and their lifetimes, which would smooth peaks and dips, are left out.", "A reflectance is a flat surface's at normal incidence, and the colour is that of its mirror reflection in daylight. They and ε are means over polarisations. The film is free-standing and has that mean ε, and the sunlight is AM1.5G. The sphere is far smaller than the wavelength, and a value for a range is a mean over photon energy.", "These are the figures of the magnetic order that is given, and can change much with that order. The plasma energy and colour can be far off if the moments are false. r²SCAN misplaces the f levels of La, so the transitions from or to them are unreliable.", "The lowest plasmon is taken as the first energy at which ε₁ rises through zero with an ε₂ under 2, or under 5 if that zero is sharp. The strongest peak of energy loss can lie far higher. Over 8 eV ε₁ often grazes zero, so the plasmon can be many eV wide, and another zero could have counted. Its energy hasn't been tested against measurement.", "The remaining notes are on the crystal's structure and ground state.", "r²SCAN can give a metal moments that are too large, or that the real one lacks, and can choose the wrong order."], "values": {"unscreened_plasma_energy_of_free_electrons_eV": 3.08, "least_unscreened_plasma_energy_over_polarisations_eV": 1.67, "polarisation_of_plasmon_and_onset": "across c", "lowest_plasmon_eV": 10.61, "interband_onset_eV": null, "reflectance_percent": {"450 nm": 64, "550 nm": 61, "633 nm": 60, "650 nm": 61}, "permittivity_at_633_nm": {"ε1": -5.4, "ε2": 21}, "interband_ε2": {"0.5 eV": 45, "0.75 eV": 33, "1 eV": 39, "1.25 eV": 37, "1.5 eV": 29, "2 eV": 21, "3 eV": 8.8, "5 eV": 3.0}, "plasmonic_quality_−ε1/ε2_at_633_nm": 0.26, "colour_CIELAB": {"L*": 83, "a*": -1, "b*": -2, "C*": 2}, "sunlight_absorbed_by_an_opaque_piece_percent": 38, "daylight_through_a_10_nm_film_percent": 22, "width_of_hyperbolic_range_eV": 0.0, "absorption_of_a_small_sphere_in_water_um2_per_um3": {"400 to 700 nm": 17, "700 to 1350 nm": 4.4}, "mean_interband_ε2_from_800_to_2500_nm": 36}, "structure": {"cell": {"a": 3.762, "c": 35.899}, "sites": [["La", "4e", 0, 0, 0.1465], ["La", "4e", 0, 0, 0.4264], ["Y", "2a", 0, 0, 0], ["Y", "4e", 0, 0, 0.283]], "relaxed_in": "r²SCAN", "starting_structure": "a calculated one from the Alexandria database"}, "ground_state": {"method": "r²SCAN", "program": "dft", "energy_above_hull_meV_per_atom": 15, "magnetic_order": "ferromagnetic"}, "notes_on_the_results": {"notes": ["The free electrons' plasma energy is 3.08 eV (3.6 across c and 1.7 along c). The plasmon is given for light polarised across c, where the crystal conducts best. That polarisation's ε₁ first rises through zero at 0.70 eV, but with an ε₂ of 35 that is too damped to count as a plasmon. The lowest zero that is sharp, or has little loss, is the plasmon at 10.61 eV.", "Up to 8 eV, the mean ε₂ of the transitions between bands has a local peak of 2.4 at 7.6 eV. For light polarised across c, the ε₂ of the transitions between bands is already over 1 at 0.3 eV, the lowest energy that is looked at, so no onset is given. A clear window, in which it stays under 1 just above the plasmon, is looked for only where the plasmon lies under 5 eV.", "The absorption of a small sphere of it in water has no strong, clear peak between 0.5 and 5 eV, but rises to 175 μm² per μm³ by 5 eV. The sphere's plasmon needs ε₁ near −3.5 and a small ε₂.", "From 0.31 eV to 0.70 eV, ε₁ is negative for one polarisation and positive for another, and that is the widest of several such stretches. But to count as hyperbolic it has to be larger in size than ε₂ in both, and no such range is 0.05 eV wide. Within that stretch it comes nearest at 0.44 eV, where ε is −39 + 53i across c and 7.9 + 70i along c."]}, "run_times": {"this_property": ["r²SCAN single point with independent-particle optics (7 atoms, 400 k-points, 100-point k-mesh for the optics, 173 bands, k·p interpolation between the k-points, spin-polarised): 3.6 min on 4 vCPUs (AMD EPYC)."]}}